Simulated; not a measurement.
{"series": "infrared bands: dissociative adsorption, as the site's atoms change (reaction: SiH₃CH₃(g) → SiH₂CH₃* + H*; crystal: Si; face: (110); cover of the other sites: H; site: two bonded surface atoms)", "what_changes": "the site's atoms", "about": "These values are gathered from the members' own records, and the series may have further members that aren't given here. A pair of members is compared in the methods that have both. The methods disagree on it if two put it in opposite orders, each by more than any stated margin, and it's otherwise too close to tell if one is within that margin. Signs are counted likewise. A percentage is null where the mean size is within the margin. Agreement between methods doesn't show that they're right.", "quantities": [{"quantity": "the harmonic wavenumber of the mean C–H stretch of CH₃ on M, after the step, in cm⁻¹", "methods_and_checks": ["Plane-wave PAW DFT on slabs in VASP 6.6.1, with each method's force constants at its own minimum, for the atoms around the named group alone. In the quantity's name, M stands for an added group's central atom, A for one of the face's own atoms other than C, N, O or a chalcogen, and Hal for a halogen. A mean is over r²SCAN+rVV10's modes of that motion, by our code's assignment, whatever their phase or intensity, so neither it nor a highest mode need be where a member's band peaks. The other methods' modes are matched to those. Anharmonicity, which these values lack, lowers a stretch of H by about 4%, or more if it's hydrogen-bonded. Against 31 measured bands of groups on semiconductors, r²SCAN+rVV10's wavenumbers (with anharmonicity for stretches of H, and otherwise harmonic) are a median 0.6% off, or 12 cm⁻¹, with 12 too high. 30 are within 6%, and the worst is 7% off. Of 23 differences of 20 cm⁻¹ or more between like bands, 23 have the right sign, and their median error is 30%. That passed our marks, which were a median of 2.5%, nine in ten within 6%, four signs in five, and differences to 50%."], "members": [{"member": "at two bonded surface atoms (bare Ge and bare Ge)", "note": "Here it's the mean C–H stretch of CH₃ on Si.", "r²SCAN+rVV10": 3074.0, "rev-vdW-DF2": 2989.0, "PBEsol": 3013.0}, {"member": "at two bonded surface atoms (bare Si and bare Si)", "note": "Here it's the mean C–H stretch of CH₃ on Si.", "r²SCAN+rVV10": 3080.0, "rev-vdW-DF2": 2990.0, "PBEsol": 3015.0}], "agreement": {"margin": 10.0, "all methods": {"on_each_member's_sign": {"agree": 2, "disagree": 0}, "on_each_pair's_order": {"agree": 0, "disagree": 0, "too_close_to_tell": 1}}, "rev-vdW-DF2 against r²SCAN+rVV10": {"on_each_member's_sign": {"agree": 2, "disagree": 0}, "on_each_pair's_order": {"agree": 0, "disagree": 0, "too_close_to_tell": 1}, "mean_difference": -87.5, "mean_absolute_difference_as_percent_of_the_mean_size": 2.8, "mean_absolute_difference_in_changes_between_members_as_percent_of_their_mean_size": null}, "PBEsol against r²SCAN+rVV10": {"on_each_member's_sign": {"agree": 2, "disagree": 0}, "on_each_pair's_order": {"agree": 0, "disagree": 0, "too_close_to_tell": 1}, "mean_difference": -63.0, "mean_absolute_difference_as_percent_of_the_mean_size": 2.0, "mean_absolute_difference_in_changes_between_members_as_percent_of_their_mean_size": null}}}, {"quantity": "the harmonic wavenumber of the mean M–H stretch of MH₂, after the step, in cm⁻¹", "methods_and_checks": ["Plane-wave PAW DFT on slabs in VASP 6.6.1, with each method's force constants at its own minimum, for the atoms around the named group alone. In the quantity's name, M stands for an added group's central atom, A for one of the face's own atoms other than C, N, O or a chalcogen, and Hal for a halogen. A mean is over r²SCAN+rVV10's modes of that motion, by our code's assignment, whatever their phase or intensity, so neither it nor a highest mode need be where a member's band peaks. The other methods' modes are matched to those. Anharmonicity, which these values lack, lowers a stretch of H by about 4%, or more if it's hydrogen-bonded. Against 31 measured bands of groups on semiconductors, r²SCAN+rVV10's wavenumbers (with anharmonicity for stretches of H, and otherwise harmonic) are a median 0.6% off, or 12 cm⁻¹, with 12 too high. 30 are within 6%, and the worst is 7% off. Of 23 differences of 20 cm⁻¹ or more between like bands, 23 have the right sign, and their median error is 30%. That passed our marks, which were a median of 2.5%, nine in ten within 6%, four signs in five, and differences to 50%."], "members": [{"member": "at two bonded surface atoms (bare Ge and bare Ge)", "note": "Here it's the mean Si–H stretch of SiH₂ on C and Ge.", "r²SCAN+rVV10": 2206.0, "rev-vdW-DF2": 2136.0, "PBEsol": 2130.0}, {"member": "at two bonded surface atoms (bare Si and bare Si)", "note": "Here it's the mean Si–H stretch of SiH₂ on C and Si.", "r²SCAN+rVV10": 2202.0, "rev-vdW-DF2": 2134.0, "PBEsol": 2128.0}], "agreement": {"margin": 10.0, "all methods": {"on_each_member's_sign": {"agree": 2, "disagree": 0}, "on_each_pair's_order": {"agree": 0, "disagree": 0, "too_close_to_tell": 1}}, "rev-vdW-DF2 against r²SCAN+rVV10": {"on_each_member's_sign": {"agree": 2, "disagree": 0}, "on_each_pair's_order": {"agree": 0, "disagree": 0, "too_close_to_tell": 1}, "mean_difference": -69.0, "mean_absolute_difference_as_percent_of_the_mean_size": 3.1, "mean_absolute_difference_in_changes_between_members_as_percent_of_their_mean_size": null}, "PBEsol against r²SCAN+rVV10": {"on_each_member's_sign": {"agree": 2, "disagree": 0}, "on_each_pair's_order": {"agree": 0, "disagree": 0, "too_close_to_tell": 1}, "mean_difference": -75.0, "mean_absolute_difference_as_percent_of_the_mean_size": 3.4, "mean_absolute_difference_in_changes_between_members_as_percent_of_their_mean_size": null}}}, {"quantity": "the harmonic wavenumber of the highest heavy-atom stretch of CH₃ on M, after the step, in cm⁻¹", "methods_and_checks": ["Plane-wave PAW DFT on slabs in VASP 6.6.1, with each method's force constants at its own minimum, for the atoms around the named group alone. In the quantity's name, M stands for an added group's central atom, A for one of the face's own atoms other than C, N, O or a chalcogen, and Hal for a halogen. A mean is over r²SCAN+rVV10's modes of that motion, by our code's assignment, whatever their phase or intensity, so neither it nor a highest mode need be where a member's band peaks. The other methods' modes are matched to those. Anharmonicity, which these values lack, lowers a stretch of H by about 4%, or more if it's hydrogen-bonded. Against 31 measured bands of groups on semiconductors, r²SCAN+rVV10's wavenumbers (with anharmonicity for stretches of H, and otherwise harmonic) are a median 0.6% off, or 12 cm⁻¹, with 12 too high. 30 are within 6%, and the worst is 7% off. Of 23 differences of 20 cm⁻¹ or more between like bands, 23 have the right sign, and their median error is 30%. That passed our marks, which were a median of 2.5%, nine in ten within 6%, four signs in five, and differences to 50%."], "members": [{"member": "at two bonded surface atoms (bare Ge and bare Ge)", "note": "Here it's the highest heavy-atom stretch of CH₃ on Si.", "r²SCAN+rVV10": 710.0, "rev-vdW-DF2": 686.0, "PBEsol": 692.0}, {"member": "at two bonded surface atoms (bare Si and bare Si)", "note": "Here it's the highest heavy-atom stretch of CH₃ on Si.", "r²SCAN+rVV10": 705.0, "rev-vdW-DF2": 683.0, "PBEsol": 689.0}], "agreement": {"margin": 10.0, "all methods": {"on_each_member's_sign": {"agree": 2, "disagree": 0}, "on_each_pair's_order": {"agree": 0, "disagree": 0, "too_close_to_tell": 1}}, "rev-vdW-DF2 against r²SCAN+rVV10": {"on_each_member's_sign": {"agree": 2, "disagree": 0}, "on_each_pair's_order": {"agree": 0, "disagree": 0, "too_close_to_tell": 1}, "mean_difference": -23.0, "mean_absolute_difference_as_percent_of_the_mean_size": 3.3, "mean_absolute_difference_in_changes_between_members_as_percent_of_their_mean_size": null}, "PBEsol against r²SCAN+rVV10": {"on_each_member's_sign": {"agree": 2, "disagree": 0}, "on_each_pair's_order": {"agree": 0, "disagree": 0, "too_close_to_tell": 1}, "mean_difference": -17.0, "mean_absolute_difference_as_percent_of_the_mean_size": 2.4, "mean_absolute_difference_in_changes_between_members_as_percent_of_their_mean_size": null}}}, {"quantity": "the harmonic wavenumber of the mean umbrella of CH₃ on M, after the step, in cm⁻¹", "methods_and_checks": ["Plane-wave PAW DFT on slabs in VASP 6.6.1, with each method's force constants at its own minimum, for the atoms around the named group alone. In the quantity's name, M stands for an added group's central atom, A for one of the face's own atoms other than C, N, O or a chalcogen, and Hal for a halogen. A mean is over r²SCAN+rVV10's modes of that motion, by our code's assignment, whatever their phase or intensity, so neither it nor a highest mode need be where a member's band peaks. The other methods' modes are matched to those. Anharmonicity, which these values lack, lowers a stretch of H by about 4%, or more if it's hydrogen-bonded. Against 31 measured bands of groups on semiconductors, r²SCAN+rVV10's wavenumbers (with anharmonicity for stretches of H, and otherwise harmonic) are a median 0.6% off, or 12 cm⁻¹, with 12 too high. 30 are within 6%, and the worst is 7% off. Of 23 differences of 20 cm⁻¹ or more between like bands, 23 have the right sign, and their median error is 30%. That passed our marks, which were a median of 2.5%, nine in ten within 6%, four signs in five, and differences to 50%."], "members": [{"member": "at two bonded surface atoms (bare Ge and bare Ge)", "note": "Here it's the mean umbrella of CH₃ on Si.", "r²SCAN+rVV10": 1266.0, "rev-vdW-DF2": 1235.0, "PBEsol": 1206.0}, {"member": "at two bonded surface atoms (bare Si and bare Si)", "note": "Here it's the mean umbrella of CH₃ on Si.", "r²SCAN+rVV10": 1262.0, "rev-vdW-DF2": 1234.0, "PBEsol": 1205.0}], "agreement": {"margin": 10.0, "all methods": {"on_each_member's_sign": {"agree": 2, "disagree": 0}, "on_each_pair's_order": {"agree": 0, "disagree": 0, "too_close_to_tell": 1}}, "rev-vdW-DF2 against r²SCAN+rVV10": {"on_each_member's_sign": {"agree": 2, "disagree": 0}, "on_each_pair's_order": {"agree": 0, "disagree": 0, "too_close_to_tell": 1}, "mean_difference": -29.5, "mean_absolute_difference_as_percent_of_the_mean_size": 2.3, "mean_absolute_difference_in_changes_between_members_as_percent_of_their_mean_size": null}, "PBEsol against r²SCAN+rVV10": {"on_each_member's_sign": {"agree": 2, "disagree": 0}, "on_each_pair's_order": {"agree": 0, "disagree": 0, "too_close_to_tell": 1}, "mean_difference": -58.5, "mean_absolute_difference_as_percent_of_the_mean_size": 4.6, "mean_absolute_difference_in_changes_between_members_as_percent_of_their_mean_size": null}}}, {"quantity": "the harmonic wavenumber of the mean scissor of MH₂, after the step, in cm⁻¹", "methods_and_checks": ["Plane-wave PAW DFT on slabs in VASP 6.6.1, with each method's force constants at its own minimum, for the atoms around the named group alone. In the quantity's name, M stands for an added group's central atom, A for one of the face's own atoms other than C, N, O or a chalcogen, and Hal for a halogen. A mean is over r²SCAN+rVV10's modes of that motion, by our code's assignment, whatever their phase or intensity, so neither it nor a highest mode need be where a member's band peaks. The other methods' modes are matched to those. Anharmonicity, which these values lack, lowers a stretch of H by about 4%, or more if it's hydrogen-bonded. Against 31 measured bands of groups on semiconductors, r²SCAN+rVV10's wavenumbers (with anharmonicity for stretches of H, and otherwise harmonic) are a median 0.6% off, or 12 cm⁻¹, with 12 too high. 30 are within 6%, and the worst is 7% off. Of 23 differences of 20 cm⁻¹ or more between like bands, 23 have the right sign, and their median error is 30%. That passed our marks, which were a median of 2.5%, nine in ten within 6%, four signs in five, and differences to 50%."], "members": [{"member": "at two bonded surface atoms (bare Ge and bare Ge)", "note": "Here it's the mean scissor of SiH₂ on C and Ge.", "r²SCAN+rVV10": 938.0, "rev-vdW-DF2": 904.0, "PBEsol": 881.0}, {"member": "at two bonded surface atoms (bare Si and bare Si)", "note": "Here it's the mean scissor of SiH₂ on C and Si.", "r²SCAN+rVV10": 934.0, "rev-vdW-DF2": 901.0, "PBEsol": 878.0}], "agreement": {"margin": 10.0, "all methods": {"on_each_member's_sign": {"agree": 2, "disagree": 0}, "on_each_pair's_order": {"agree": 0, "disagree": 0, "too_close_to_tell": 1}}, "rev-vdW-DF2 against r²SCAN+rVV10": {"on_each_member's_sign": {"agree": 2, "disagree": 0}, "on_each_pair's_order": {"agree": 0, "disagree": 0, "too_close_to_tell": 1}, "mean_difference": -33.5, "mean_absolute_difference_as_percent_of_the_mean_size": 3.6, "mean_absolute_difference_in_changes_between_members_as_percent_of_their_mean_size": null}, "PBEsol against r²SCAN+rVV10": {"on_each_member's_sign": {"agree": 2, "disagree": 0}, "on_each_pair's_order": {"agree": 0, "disagree": 0, "too_close_to_tell": 1}, "mean_difference": -56.5, "mean_absolute_difference_as_percent_of_the_mean_size": 6.0, "mean_absolute_difference_in_changes_between_members_as_percent_of_their_mean_size": null}}}]}